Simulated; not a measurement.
{"formula": "C5H6N2S", "space_group": "C2/c", "property": "electric field gradients and quadrupole couplings", "method": {"name": "r²SCAN+rVV10", "program": "dft", "known_error": "In our tests on 74 crystals, 83 quadrupole couplings of various elements lay typically 10% from the measured ones, and within 25% four times in five, though small ones can be far off."}, "notes": ["The gradients are for atoms at rest. Vzz is the tensor's principal value of largest size. A coupling is the size of eQVzz/h, for the isotope's tabulated quadrupole moment Q (Stone, IAEA, INDC(NDS)-0833, 2021). A site's number counts its element's sites in the structure's order.", "Our tests had no ²H, and no ¹⁴N in a molecule. Where water or a CH₃, NH₃ or NH₄ group turns, a measured coupling is an average, and can be far smaller.", "The remaining notes are on the crystal's structure and ground state.", "In a crystal of molecules, the gap in r²SCAN+rVV10 was typically 35 to 45% narrower than by G₀W₀ in our tests."], "structure": {"cell": {"a": 16.227, "b": 7.289, "c": 9.614, "beta": 100.71}, "sites": [["C", "8f", 0.0238, 0.2159, 0.4392], ["C", "8f", 0.0868, 0.1148, 0.3952], ["C", "8f", 0.1342, 0.2202, 0.6162], ["C", "8f", 0.1563, 0.1172, 0.506], ["C", "8f", 0.1799, 0.2624, 0.7549], ["H", "8f", 0.0182, 0.3468, 0.6316], ["H", "8f", 0.0394, 0.2466, 0.1133], ["H", "8f", 0.0824, 0.0452, 0.295], ["H", "8f", 0.2164, 0.0524, 0.5072], ["H", "8f", 0.2103, 0.287, 0.1088], ["H", "8f", 0.2141, 0.3725, 0.279], ["N", "8f", 0.0531, 0.2787, 0.5709], ["N", "8f", 0.2416, 0.2978, 0.2105], ["S", "8f", 0.1359, 0.3884, 0.871]], "relaxed_in": "r²SCAN+rVV10", "starting_structure": "a measured one from the Crystallography Open Database"}, "values": {"sites": {"C1": {"Vzz_1e21_V_per_m2": -2.46, "asymmetry": 0.22}, "C2": {"Vzz_1e21_V_per_m2": 1.62, "asymmetry": 0.21}, "C3": {"Vzz_1e21_V_per_m2": 1.73, "asymmetry": 0.68}, "C4": {"Vzz_1e21_V_per_m2": 2.22, "asymmetry": 0.3}, "C5": {"Vzz_1e21_V_per_m2": 3.46, "asymmetry": 0.43}, "H1": {"Vzz_1e21_V_per_m2": 3.36, "asymmetry": 0.13, "isotope": "2H", "quadrupole_coupling_size_MHz": 0.232, "highest_NQR_line_MHz": 0.182}, "H2": {"Vzz_1e21_V_per_m2": 2.96, "asymmetry": 0.09, "isotope": "2H", "quadrupole_coupling_size_MHz": 0.205, "highest_NQR_line_MHz": 0.158}, "H3": {"Vzz_1e21_V_per_m2": 2.99, "asymmetry": 0.07, "isotope": "2H", "quadrupole_coupling_size_MHz": 0.207, "highest_NQR_line_MHz": 0.159}, "H4": {"Vzz_1e21_V_per_m2": 2.85, "asymmetry": 0.07, "isotope": "2H", "quadrupole_coupling_size_MHz": 0.197, "highest_NQR_line_MHz": 0.151}, "H5": {"Vzz_1e21_V_per_m2": 3.28, "asymmetry": 0.17, "isotope": "2H", "quadrupole_coupling_size_MHz": 0.227, "highest_NQR_line_MHz": 0.18}, "H6": {"Vzz_1e21_V_per_m2": 3.27, "asymmetry": 0.17, "isotope": "2H", "quadrupole_coupling_size_MHz": 0.226, "highest_NQR_line_MHz": 0.179}, "N1": {"Vzz_1e21_V_per_m2": -4.5, "asymmetry": 0.32, "Vzz_axis": "at 89° to the line to its nearest atom, an H", "isotope": "14N", "quadrupole_coupling_size_MHz": 2.22, "highest_NQR_line_MHz": 1.84}, "N2": {"Vzz_1e21_V_per_m2": -6.21, "asymmetry": 0.33, "Vzz_axis": "at 87° to the line to its nearest atom, an H", "isotope": "14N", "quadrupole_coupling_size_MHz": 3.07, "highest_NQR_line_MHz": 2.56}, "S": {"Vzz_1e21_V_per_m2": 19.8, "asymmetry": 0.66, "isotope": "33S", "quadrupole_coupling_size_MHz": 33.3, "highest_NQR_line_MHz": 17.8}}}, "ground_state": {"method": "r²SCAN+rVV10", "program": "dft", "energy_above_hull_meV_per_atom": 157, "magnetic_order": "none"}, "notes_on_the_results": {"notes": ["By Löwdin's projections, N1's p orbital along the axis of Vzz holds 1.50 electrons, and the two across it 1.24 each on average; N2's p orbital along the axis of Vzz holds 1.60 electrons, and the two across it 1.29 each on average. These counts move charge from anions to cations, so they compare only between sites with like neighbours, and to about 0.03 electron. In our tests such counts followed large changes of a gradient, but not always those of about 10%.", "The remaining notes are on the crystal's structure and ground state.", "Its volume ends 6% smaller than in the measured structure from which it began. The calculation leaves out thermal and zero-point expansion."]}, "run_times": {"this_property": ["r²SCAN+rVV10 single point with electric field gradients (56 atoms, 72 k-points): 13 s on 16 vCPUs (AMD EPYC).", "r²SCAN+rVV10 single point (56 atoms, 72 k-points): 22 s on 16 vCPUs (AMD EPYC).", "Together these used 9.3 vCPU-minutes."]}}